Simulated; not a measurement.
{"formula": "CeGdO2Br2", "space_group": "P4mm", "property": "band gap", "method": {"name": "HSE06, without phonons or spin–orbit coupling", "program": "dft", "known_error": "We have no test on such magnets, and in our tests on 44 magnetic insulators of 3d metals HSE06 missed the measured gap by 0.7 eV on average."}, "notes": ["HSE06 with spin–orbit coupling isn't set up here for magnets.", "Spin–orbit coupling, which is left out, splits a partly filled f shell, and may change this gap markedly.", "The remaining notes are on the crystal's structure and ground state.", "r²SCAN leaves the 4f electron of trivalent Ce at the Fermi level, which can make an insulator a metal. A partly filled 4f shell has several states in r²SCAN, and a calculation can end in one that is up to 0.1 eV per atom above the lowest.", "r²SCAN+rVV10 can choose the wrong magnetic order, or give one to a crystal that really has none."], "caution": "The crystal's structure or ground state is in some doubt; see the notes after the results.", "structure": {"cell": {"a": 3.986, "c": 7.71}, "sites": [["Ce", "1a", 0, 0, 0], ["Gd", "1b", 0.5, 0.5, 0.3046], ["O", "2c", 0.5, 0, 0.1598], ["Br", "1a", 0, 0, 0.5059], ["Br", "1b", 0.5, 0.5, 0.8013]], "relaxed_in": "r²SCAN+rVV10", "starting_structure": "a calculated one from the Open Quantum Materials Database"}, "values": {"band_gap_eV": 3.38, "gap_type": "direct", "valence_top_at": "Γ", "conduction_bottom_at": "Γ", "least_direct_gap_eV": 3.38, "band_gap_with_spin_orbit_eV": null}, "ground_state": {"method": "r²SCAN+rVV10", "program": "dft", "energy_above_hull_meV_per_atom": 12, "band_gap_eV": 0.54, "magnetic_order": "ferrimagnetic", "kind_of_order_is_decided_in_this_method": false}, "notes_on_the_results": {"notes": ["Both edges belong to the minority spin.", "The valence bands are as high at Z, to within 0.01 eV.", "The remaining notes are on the crystal's structure and ground state.", "The magnetic order is undecided, since the lowest states are too close to rank with confidence.", "The gap depends on the order: in r²SCAN+rVV10 and on the same k-points, another state, with opposed spins and no net moment, has a gap that is 0.16 eV wider."]}, "run_times": {"this_property": ["HSE06 single point (6 atoms, 64 k-points, spin-polarised): 54 s on 16 vCPUs (AMD EPYC)."]}}